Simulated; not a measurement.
{"formula": "C5H8N4O6", "space_group": "P-1", "property": "Bader charges", "method": {"name": "r²SCAN+rVV10, with Bader's analysis of the density", "program": "our DFT code", "known_error": "In our tests on over 100 crystals, our DFT code's and VASP's mean charges of an element differed by 0.01 e in the median, and by about 0.3 e at most, in perchlorates, where our DFT code's match a calculation with all the electrons."}, "notes": ["Sites are numbered by element in the order of the structure's list, and are given only where an element's atoms differ by 0.05 e or more.", "A Bader charge is not an oxidation state: in a salt it's usually smaller, and in an alloy it also counts how the atoms share the space.", "Our own script averages the atoms' charges, and gives any maximum of the density on a bond between two like atoms of a non-metal or metalloid to those atoms.", "The remaining notes are on the crystal's structure and ground state.", "In a crystal of molecules, the gap in r²SCAN+rVV10 was typically 35 to 45% narrower than by G₀W₀ in our tests."], "values": {"mean_charges_e": {"C": 0.93, "H": 0.49, "O": -0.91, "N": -0.76}, "charges_of_unlike_sites_e": {"C1": 1.18, "C2": 0.66, "C3": 1.73, "C4": 0.49, "C5": 0.58, "H1": 0.55, "H2": 0.52, "H3": 0.68, "H4": 0.63, "H5": 0.53, "H6": 0.12, "H7": 0.64, "H8": 0.22, "O1": -0.53, "O2": -1.23, "O3": -0.59, "O4": -0.62, "O5": -1.24, "O6": -1.26, "N1": 0.9, "N2": -1.32, "N3": -1.35, "N4": -1.27}, "mean_basin_volumes_Å3": {"C": 7.7, "H": 2.8, "O": 16.2, "N": 11.8}}, "structure": {"cell": {"a": 4.993, "b": 7.546, "c": 11.659, "alpha": 97.31, "beta": 98.15, "gamma": 106.15}, "sites": [["C", "2i", 0.013, 0.1104, 0.2131], ["C", "2i", 0.036, 0.9279, 0.1746], ["C", "2i", 0.1543, 0.1941, 0.9337], ["C", "2i", 0.3946, 0.1482, 0.3695], ["C", "2i", 0.4106, 0.9733, 0.3275], ["H", "2i", 0.189, 0.3451, 0.3446], ["H", "2i", 0.1708, 0.6852, 0.8028], ["H", "2i", 0.2291, 0.4291, 0.0385], ["H", "2i", 0.276, 0.6422, 0.1803], ["H", "2i", 0.3101, 0.8893, 0.9119], ["H", "2i", 0.4335, 0.0835, 0.629], ["H", "2i", 0.5048, 0.5404, 0.2163], ["H", "2i", 0.467, 0.7588, 0.5531], ["O", "2i", 0.0522, 0.2465, 0.5596], ["O", "2i", 0.1195, 0.3588, 0.9555], ["O", "2i", 0.1988, 0.5634, 0.416], ["O", "2i", 0.2176, 0.4996, 0.6921], ["O", "2i", 0.3223, 0.1378, 0.9955], ["O", "2i", 0.3289, 0.5268, 0.1625], ["N", "2i", 0.0244, 0.3918, 0.6109], ["N", "2i", 0.1702, 0.8156, 0.8385], ["N", "2i", 0.1984, 0.2115, 0.312], ["N", "2i", 0.2306, 0.867, 0.2313]], "relaxed_in": "r²SCAN+rVV10", "starting_structure": "a measured one from the Crystallography Open Database"}, "ground_state": {"method": "r²SCAN+rVV10", "program": "our DFT code", "energy_above_hull_meV_per_atom": 311, "magnetic_order": "none"}, "notes_on_the_results": {"notes": ["The remaining notes are on the crystal's structure and ground state.", "Its volume ends 7% smaller than in the measured structure from which it began. The calculation leaves out thermal and zero-point expansion."]}, "run_times": {"this_property": ["Our DFT code, r²SCAN+rVV10 single point with Bader charges (46 atoms, 112 k-points): 26 s on 16 vCPUs (AMD EPYC)."]}}